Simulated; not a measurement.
{"formula": "Ca2BiNiO6", "space_group": "P2_1/m", "property": "magnetic moments under pressure", "method": {"name": "r²SCAN+U (U = 2.4 eV on Ni), from cells of slightly less and more volume with the shape and atoms relaxed, at 0 K", "program": "dft", "known_error": "In our tests of r²SCAN on three strongly magnetic metals, the net moment's fall with pressure was within 12% of the measured one in two of them, but three times too small in YFe₂, and in 29 crystals whose d ln m/d ln V was 1 or more, another meta-GGA found no magnetic order in half, and typically differed by a factor of two in the rest."}, "notes": ["The values leave out spin–orbit coupling.", "The remaining notes are on the crystal's structure and ground state.", "r²SCAN+U can choose the wrong magnetic order, or give one to a crystal that really has none."], "caution": "The crystal's structure or ground state is in some doubt; see the notes after the results.", "structure": {"cell": {"a": 5.423, "b": 7.89, "c": 5.718, "beta": 91.7}, "sites": [["Ca", "2e", 0.0182, 0.25, 0.4174], ["Ca", "2e", 0.4759, 0.25, 0.9473], ["Ni", "2a", 0, 0, 0], ["Bi", "2d", 0.5, 0, 0.5], ["O", "2e", 0.6187, 0.25, 0.5421], ["O", "2e", 0.9012, 0.25, 0.0275], ["O", "4f", 0.1984, 0.0539, 0.6984], ["O", "4f", 0.2936, 0.0563, 0.1921]], "relaxed_in": "r²SCAN+U (U = 2.4 eV on Ni)", "starting_structure": "a guess, made by putting other elements into a known structure and scaling its cell"}, "values": {"log_moment_slope_with_log_volume": 1.37, "hydrostatic_bulk_modulus_GPa": 130}, "ground_state": {"method": "r²SCAN+U", "program": "dft", "energy_above_hull_meV_per_atom": 82, "magnetic_order": "ferromagnetic"}, "notes_on_the_results": {"notes": ["With 2% less and more volume (steps of 0.02 in ln V), and the shape and atoms relaxed, in the same magnetic order, the pressure changes by +2.72 and −2.47 GPa, which is a bulk modulus of 130 GPa. Each 1% of volume changes a by 0.34%, b by 0.30% and c by 0.37%, and the angles too.", "The integral of the spin density's size, which is 0.19 μB per atom, changes by −2.75% when squeezed and by +2.72% when stretched, so d ln m/d ln V is 1.37. The net moment doesn't change.", "The remaining notes are on the crystal's structure and ground state.", "Another structure of this formula, one from the Materials Project in space group C2/m, lies 11 meV per atom below the crystal.", "The crystal comes out as a metal with its U, which suits insulators: a U favours moments, and an order of charges or orbitals that would open a gap can be missed."]}, "run_times": {"this_property": ["r²SCAN+U relaxation in a fixed cell, 9 runs (20 atoms, 360 k-points, spin-polarised): from 59 s to 2.3 min (both of those: 3 steps) on 16 vCPUs, summing to 14 min."]}}